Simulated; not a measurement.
{"material": "ScZn on GaAs(110)", "family": "metallic compounds on III–V and II–VI semiconductors", "design": {"semiconductor": "GaAs", "face": "(110)", "contact": "ScZn"}, "name": "ScZn on GaAs(110)", "semiconductor": "GaAs", "semiconductor_face": "(110)", "contact": "ScZn", "contact_structure": "relaxed from COD 1527719", "contact_space_group": "Pm-3m", "spin": "none, so any magnetic order is left out", "terminating_element": null, "segregated_element": null, "method": "Periodic cells of alternating semiconductor and contact, each with two interfaces and its own orientation of the contact, which takes the strain. The learned potential PET-MAD chose each cell's endings and arrangement. Our DFT code then relaxed all but the semiconductor's middle in r²SCAN (PAW, 480 eV). A barrier joins r²SCAN's Fermi level to the bulk's HSE06 band edges through the electrostatic potential in that middle, with spin–orbit coupling in the valence edge. It and the interface energy are means of the cell's two interfaces. The interface energy is against the bulk semiconductor and the strained contact, whose strain energy is the learned potential's, at the chemical potentials given, which are in the middle of any range that is left free, and against the pure element for any added atoms. That with no reservoir has each cell at the potentials that favour it least, of those that the two crystals allow. A relaxation has settled once its forces are under 0.12 eV/Å and the next step promises under 0.03 eV, or once they are under 0.35 eV/Å and two steps have gained under 0.03 eV.", "check_against_measurements": {"summary": "This method failed its comparison with measurements on such contacts. Against 47 published barriers of cleanly laid contacts on III–V crystals, nearly all pure metals and two on an antimony-covered face, it was 0.30 eV off (root mean square), and 0.19 eV too low on average. The difference between two contacts on one crystal was 0.22 eV off, which is worse than the 0.17 eV of predicting none, though the difference between two semiconductors under one metal did beat that. These compounds, the ordered alloys and interface energies are unchecked. So these values are this method's, and aren't known to be a real contact's.", "properties": {}}, "notes": ["arsenic's chemical potential is against its layers as r²SCAN relaxed them, which lie much further apart than in grey arsenic", "every interface is clean and at 0 K; the search lets the outer 3 to 4 Å of each crystal mix, which for a reactive metal can take up most or all of the contact, as that may be only 11 Å thick", "the search is short and can miss the lowest arrangement, and the barriers have no image lowering or band bending", "the k-mesh is shifted to leave out the zone's centre, so states at a band's very edge aren't sampled; a negative barrier means that the Fermi level lies in the band, and its size is rough", "VASP supplied the band edges' small steps from the k-mesh to the true extrema, and the spin–orbit shift"], "caution": "Some of these results are doubtful; see the notes after them.", "electron_barrier_eV": 0.37, "hole_barrier_eV": 0.85, "hse06_band_gap_eV": 1.23, "interface_energy_J_per_m2": -0.7, "interface_energy_with_no_reservoir_J_per_m2": -0.08, "values_are": "means over the cells", "cells_without_a_result": 0, "barrier_standard_error_eV": 0.1, "barrier_standard_error_is": "from the difference between a cell's two interfaces", "chemical_potentials_against_the_elements_eV": {"Ga": -0.45, "As": -0.45, "Sc": -0.43, "Zn": -0.43}, "cells": [{"contact_face": "(100)", "contact_strains_percent": [4.3, -1.7], "area_angstrom2": 68.2, "formula": "As45Ga37Sc31Zn24", "electron_barrier_eV": 0.32, "hole_barrier_eV": 0.9, "interface_energy_J_per_m2": -0.75, "rough_electron_barriers_at_the_semiconductors_upper_and_lower_faces_from_the_field_in_its_middle_eV": [0.14, 0.5], "k_mesh": [4, 4, 1], "largest_force_eV_per_angstrom": 0.061, "relaxation_settled": true, "thickest_mixed_layer_angstrom": 4.2, "contact_atoms": 55, "contact_atoms_over_3.6_angstrom_from_the_semiconductors": 28, "structure_from_the_learned_potential": {"lattice_angstrom": [[4.01, 5.671, 0.0], [-8.019, 5.671, 0.0], [-3.582, 0.55, 42.62]], "species": ["Zn", "Zn", "Zn", "Zn", "Zn", "Zn", "As", "As", "Sc", "Sc", "Sc", "Sc", "Sc", "Sc", "As", "As", "As", "As", "As", "As", "Ga", "Ga", "Ga", "Ga", "Ga", "Ga", "As", "As", "As", "Ga", "As", "Ga", "As", "Ga", "As", "Ga", "As", "Ga", "As", "Ga", "As", "Ga", "As", "Ga", "As", "Ga", "As", "Ga", "As", "Ga", "As", "Ga", "As", "Ga", "As", "Ga", "As", "Ga", "As", "Ga", "As", "Ga", "As", "Ga", "As", "Ga", "As", "Ga", "As", "Ga", "As", "As", "As", "As", "Ga", "Ga", "Ga", "Ga", "Ga", "Ga", "As", "As", "As", "Ga", "As", "As", "Ga", "Sc", "Ga", "Sc", "As", "As", "Ga", "As", "As", "Sc", "Sc", "Sc", "Sc", "Sc", "As", "Zn", "Zn", "Zn", "Zn", "Zn", "Zn", "Sc", "Sc", "Sc", "Sc", "Sc", "Sc", "Zn", "Zn", "Zn", "Zn", "Zn", "Zn", "Sc", "Sc", "Sc", "Sc", "Sc", "Sc", "Zn", "Zn", "Zn", "Zn", "Zn", "Zn", "Sc", "Sc", "Sc", "Sc", "Sc", "Sc"], "cartesian_positions_angstrom": [[-4.013, 4.485, -15.814], [-6.707, 6.14, -15.904], [-1.292, 2.908, -15.882], [0.187, 5.536, -15.38], [-4.178, 9.154, -15.36], [-1.984, 7.378, -14.929], [1.893, 7.169, -14.115], [-5.913, 7.534, -14.112], [-5.944, 4.591, -13.782], [-2.076, 4.508, -13.782], [2.009, 4.518, -13.522], [-3.853, 7.364, -12.335], [-0.008, 1.664, -12.287], [-0.153, 7.341, -12.333], [-4.01, 4.457, -12.062], [-3.888, 10.133, -12.039], [-0.123, 4.439, -12.041], [-5.998, 7.183, -10.167], [1.998, 7.142, -10.174], [-2.004, 7.137, -10.147], [-4.031, 5.616, -9.91], [-3.98, 11.3, -9.883], [0.005, 5.608, -9.896], [-2.005, 2.776, -8.083], [-6.01, 8.458, -8.071], [-2.001, 8.464, -8.07], [-4.006, 4.201, -7.974], [-4.004, 9.872, -7.963], [-0.001, 4.192, -7.963], [-4.01, 5.671, -6.015], [-2.005, 7.088, -6.015], [0.0, 0.0, -6.015], [-6.015, 7.088, -6.015], [0.0, 5.671, -6.015], [-2.005, 1.418, -6.015], [-2.005, 8.506, -4.01], [-4.01, 4.253, -4.01], [2.005, 2.835, -4.01], [-4.01, 9.924, -4.01], [-2.005, 2.835, -4.01], [0.0, 4.253, -4.01], [-4.01, 5.671, -2.005], [-2.005, 7.088, -2.005], [0.0, 0.0, -2.005], [-6.015, 7.088, -2.005], [0.0, 5.671, -2.005], [-2.005, 1.418, -2.005], [-2.005, 8.506, 0.0], [-4.01, 4.253, 0.0], [2.005, 2.835, 0.0], [-4.01, 9.924, 0.0], [-2.005, 2.835, 0.0], [0.0, 4.253, 0.0], [-4.01, 5.671, 2.005], [-2.005, 7.088, 2.005], [0.0, 0.0, 2.005], [-6.015, 7.088, 2.005], [0.0, 5.671, 2.005], [-2.005, 1.418, 2.005], [-2.005, 8.506, 4.01], [-4.01, 4.253, 4.01], [2.005, 2.835, 4.01], [-4.01, 9.924, 4.01], [-2.005, 2.835, 4.01], [0.0, 4.253, 4.01], [-4.01, 5.671, 6.015], [-2.005, 7.088, 6.015], [0.0, 0.0, 6.015], [-6.015, 7.088, 6.015], [0.0, 5.671, 6.015], [-2.005, 1.418, 6.015], [-0.015, 4.191, 7.967], [-3.986, 9.951, 8.054], [-4.014, 4.215, 8.036], [-5.97, 8.529, 7.97], [-2.026, 8.48, 8.056], [-2.019, 2.78, 8.049], [-0.105, 5.57, 9.925], [-3.985, 5.549, 10.044], [-3.984, 11.358, 10.079], [-5.978, 7.127, 9.974], [1.964, 7.008, 10.074], [-1.986, 7.171, 10.165], [1.864, 3.21, 11.73], [-0.123, 4.401, 12.082], [-3.931, 9.915, 12.048], [-1.956, 2.794, 12.086], [-3.919, 7.271, 12.193], [-3.936, 4.333, 12.307], [-0.358, 7.158, 12.576], [-6.23, 7.449, 13.748], [-2.456, 5.827, 13.818], [-3.244, 10.636, 14.386], [-1.142, 9.258, 14.423], [1.641, 6.903, 14.421], [2.165, 4.248, 15.125], [-4.703, 6.152, 15.46], [-2.582, 3.715, 15.55], [-0.03, 1.707, 15.668], [-1.0, 6.801, 15.795], [-3.806, 8.51, 16.385], [-0.1, 4.227, 17.134], [-3.3, 10.88, 17.251], [1.604, 6.766, 17.212], [-0.853, 9.2, 17.37], [-5.907, 7.87, 17.532], [-2.887, 5.814, 17.628], [2.166, 4.62, 18.868], [-3.159, 8.367, 18.952], [-0.527, 6.478, 19.022], [-0.036, 1.716, 18.99], [-5.279, 5.593, 19.12], [-2.548, 3.517, 18.907], [1.737, 6.947, 20.672], [-3.597, 10.689, 20.655], [-0.861, 8.837, 20.651], [-0.226, 4.111, 20.61], [-5.599, 7.973, 20.604], [-2.866, 5.955, 20.601], [2.078, 4.641, 22.226], [-3.206, 8.342, 22.287], [-0.566, 6.482, 22.353], [0.083, 1.737, 22.311], [-5.235, 5.502, 22.266], [-2.565, 3.631, 22.302], [1.714, 7.008, 24.064], [-3.584, 10.711, 23.912], [-0.82, 8.804, 24.065], [-0.269, 4.126, 23.938], [-5.574, 7.917, 23.735], [-2.872, 5.964, 23.954], [2.122, 4.408, 25.439], [-3.3, 8.334, 25.621], [-0.753, 6.38, 25.833], [0.175, 1.771, 25.645], [-5.284, 5.722, 25.441], [-2.378, 3.743, 25.822]]}, "structure_relaxed_in_r2scan": {"lattice_angstrom": [[4.01, 5.671, 0.0], [-8.019, 5.671, 0.0], [-3.593, 0.539, 42.66]], "species": ["Zn", "Zn", "Zn", "Zn", "Zn", "Zn", "As", "As", "Sc", "Sc", "Sc", "Sc", "Sc", "Sc", "As", "As", "As", "As", "As", "As", "Ga", "Ga", "Ga", "Ga", "Ga", "Ga", "As", "As", "As", "Ga", "As", "Ga", "As", "Ga", "As", "Ga", "As", "Ga", "As", "Ga", "As", "Ga", "As", "Ga", "As", "Ga", "As", "Ga", "As", "Ga", "As", "Ga", "As", "Ga", "As", "Ga", "As", "Ga", "As", "Ga", "As", "Ga", "As", "Ga", "As", "Ga", "As", "Ga", "As", "Ga", "As", "As", "As", "As", "Ga", "Ga", "Ga", "Ga", "Ga", "Ga", "As", "As", "As", "Ga", "As", "As", "Ga", "Sc", "Ga", "Sc", "As", "As", "Ga", "As", "As", "Sc", "Sc", "Sc", "Sc", "Sc", "As", "Zn", "Zn", "Zn", "Zn", "Zn", "Zn", "Sc", "Sc", "Sc", "Sc", "Sc", "Sc", "Zn", "Zn", "Zn", "Zn", "Zn", "Zn", "Sc", "Sc", "Sc", "Sc", "Sc", "Sc", "Zn", "Zn", "Zn", "Zn", "Zn", "Zn", "Sc", "Sc", "Sc", "Sc", "Sc", "Sc"], "cartesian_positions_angstrom": [[-4.013, 4.524, -15.833], [-6.674, 6.193, -15.931], [-1.303, 2.904, -15.9], [0.234, 5.519, -15.392], [-4.218, 9.154, -15.356], [-2.001, 7.386, -14.943], [1.915, 7.168, -14.1], [-5.934, 7.56, -14.082], [-5.933, 4.602, -13.82], [-2.091, 4.553, -13.828], [2.016, 4.532, -13.494], [-3.865, 7.373, -12.341], [-0.016, 1.704, -12.288], [-0.134, 7.35, -12.356], [-4.012, 4.462, -12.056], [-3.865, 10.135, -12.019], [-0.142, 4.464, -12.035], [-6.002, 7.169, -10.147], [2.006, 7.127, -10.158], [-2.013, 7.135, -10.125], [-4.031, 5.628, -9.905], [-3.976, 11.305, -9.875], [-0.01, 5.627, -9.893], [-2.006, 2.773, -8.089], [-6.011, 8.46, -8.074], [-2.003, 8.46, -8.07], [-4.006, 4.199, -7.967], [-4.005, 9.87, -7.951], [-0.003, 4.194, -7.96], [-4.01, 5.671, -6.015], [-2.005, 7.088, -6.015], [0.0, 0.0, -6.015], [-6.015, 7.088, -6.015], [0.0, 5.671, -6.015], [-2.005, 1.418, -6.015], [-2.005, 8.506, -4.01], [-4.01, 4.253, -4.01], [2.005, 2.835, -4.01], [-4.01, 9.924, -4.01], [-2.005, 2.835, -4.01], [0.0, 4.253, -4.01], [-4.01, 5.671, -2.005], [-2.005, 7.088, -2.005], [0.0, 0.0, -2.005], [-6.015, 7.088, -2.005], [0.0, 5.671, -2.005], [-2.005, 1.418, -2.005], [-2.005, 8.506, 0.0], [-4.01, 4.253, 0.0], [2.005, 2.835, 0.0], [-4.01, 9.924, 0.0], [-2.005, 2.835, 0.0], [0.0, 4.253, 0.0], [-4.01, 5.671, 2.005], [-2.005, 7.088, 2.005], [0.0, 0.0, 2.005], [-6.015, 7.088, 2.005], [0.0, 5.671, 2.005], [-2.005, 1.418, 2.005], [-2.005, 8.506, 4.01], [-4.01, 4.253, 4.01], [2.005, 2.835, 4.01], [-4.01, 9.924, 4.01], [-2.005, 2.835, 4.01], [0.0, 4.253, 4.01], [-4.01, 5.671, 6.015], [-2.005, 7.088, 6.015], [0.0, 0.0, 6.015], [-6.015, 7.088, 6.015], [0.0, 5.671, 6.015], [-2.005, 1.418, 6.015], [-0.017, 4.186, 7.939], [-3.983, 9.959, 8.041], [-4.025, 4.219, 8.024], [-5.966, 8.53, 7.977], [-2.031, 8.471, 8.066], [-2.034, 2.786, 8.053], [-0.125, 5.569, 9.891], [-3.99, 5.544, 10.058], [-3.989, 11.375, 10.072], [-5.979, 7.128, 9.962], [1.947, 7.002, 10.049], [-2.003, 7.158, 10.148], [1.857, 3.224, 11.714], [-0.147, 4.387, 12.024], [-3.923, 9.927, 12.015], [-1.956, 2.745, 12.093], [-3.929, 7.309, 12.203], [-3.865, 4.34, 12.355], [-0.397, 7.098, 12.551], [-6.234, 7.457, 13.736], [-2.473, 5.889, 13.818], [-3.258, 10.63, 14.371], [-1.145, 9.213, 14.391], [1.667, 6.887, 14.374], [2.171, 4.231, 15.239], [-4.706, 6.09, 15.386], [-2.574, 3.715, 15.531], [-0.018, 1.709, 15.654], [-0.854, 6.727, 15.766], [-3.779, 8.394, 16.411], [-0.103, 4.19, 17.118], [-3.31, 10.853, 17.297], [1.686, 6.791, 17.244], [-0.902, 9.194, 17.356], [-5.914, 7.845, 17.499], [-2.85, 5.912, 17.562], [2.15, 4.611, 18.896], [-3.142, 8.426, 18.997], [-0.496, 6.503, 19.02], [-0.037, 1.717, 19.007], [-5.279, 5.605, 19.141], [-2.575, 3.579, 18.853], [1.734, 6.987, 20.641], [-3.615, 10.721, 20.659], [-0.826, 8.849, 20.654], [-0.253, 4.119, 20.618], [-5.603, 7.986, 20.645], [-2.853, 5.959, 20.58], [2.058, 4.672, 22.233], [-3.197, 8.35, 22.259], [-0.575, 6.498, 22.354], [0.092, 1.755, 22.309], [-5.228, 5.504, 22.278], [-2.573, 3.64, 22.296], [1.703, 7.029, 24.098], [-3.592, 10.699, 23.953], [-0.837, 8.81, 24.089], [-0.278, 4.129, 23.922], [-5.556, 7.946, 23.723], [-2.876, 5.991, 23.957], [2.08, 4.419, 25.476], [-3.317, 8.336, 25.663], [-0.741, 6.36, 25.864], [0.178, 1.792, 25.641], [-5.275, 5.74, 25.473], [-2.399, 3.773, 25.829]]}}, {"contact_face": "(110)", "contact_strains_percent": [-1.7, -1.7], "area_angstrom2": 45.5, "formula": "As26Ga25Sc19Zn14", "electron_barrier_eV": 0.42, "hole_barrier_eV": 0.8, "interface_energy_J_per_m2": -0.64, "rough_electron_barriers_at_the_semiconductors_upper_and_lower_faces_from_the_field_in_its_middle_eV": [0.51, 0.33], "k_mesh": [6, 4, 1], "largest_force_eV_per_angstrom": 0.062, "relaxation_settled": true, "thickest_mixed_layer_angstrom": 2.6, "contact_atoms": 33, "contact_atoms_over_3.6_angstrom_from_the_semiconductors": 13, "structure_from_the_learned_potential": {"lattice_angstrom": [[0.0, 5.671, 0.0], [-8.019, 0.0, 0.0], [2.841, 0.694, 38.8]], "species": ["Zn", "Zn", "Zn", "Sc", "Zn", "Sc", "Zn", "As", "Ga", "Sc", "Sc", "Sc", "Ga", "Sc", "Ga", "Sc", "As", "Ga", "As", "As", "Ga", "Ga", "Ga", "As", "As", "Ga", "As", "Ga", "As", "Ga", "As", "Ga", "As", "Ga", "As", "Ga", "As", "Ga", "As", "Ga", "As", "Ga", "As", "Ga", "As", "Ga", "As", "Ga", "As", "Ga", "As", "Ga", "As", "As", "As", "Ga", "Ga", "Ga", "Ga", "As", "As", "Sc", "Sc", "As", "Sc", "As", "Sc", "Zn", "Zn", "Sc", "Sc", "Zn", "Sc", "Zn", "Sc", "Zn", "Sc", "Zn", "Sc", "Zn", "Sc", "Zn", "Sc", "Zn"], "cartesian_positions_angstrom": [[-1.688, 1.905, -17.111], [-4.199, 5.776, -17.142], [-4.216, 2.96, -17.038], [-6.875, 0.843, -16.943], [-6.833, 3.606, -16.866], [-1.691, 4.72, -16.618], [-3.107, 1.356, -15.046], [-7.733, 4.981, -14.787], [-5.545, 2.072, -14.729], [-0.405, 2.272, -14.621], [-4.936, 4.817, -14.58], [-1.539, 5.214, -12.8], [-6.915, 0.784, -12.707], [-4.115, 1.606, -12.302], [-1.331, 2.449, -12.128], [-6.674, 3.647, -12.143], [-3.986, 4.374, -12.032], [-7.999, 5.493, -10.242], [-6.088, 1.568, -10.124], [-2.005, 1.341, -10.023], [-4.126, 5.654, -9.904], [-1.941, 2.843, -8.015], [-6.034, 2.829, -8.006], [-7.99, 4.284, -8.065], [-4.005, 4.211, -7.988], [-4.01, 0.0, -6.015], [-6.015, 1.418, -6.015], [0.0, 0.0, -6.015], [-2.005, 1.418, -6.015], [-2.005, 2.835, -4.01], [-4.01, 4.253, -4.01], [-6.015, 2.835, -4.01], [0.0, 4.253, -4.01], [0.0, 0.0, -2.005], [-2.005, 1.418, -2.005], [-4.01, 0.0, -2.005], [-6.015, 1.418, -2.005], [-6.015, 2.835, 0.0], [0.0, 4.253, 0.0], [-2.005, 2.835, 0.0], [-4.01, 4.253, 0.0], [-4.01, 0.0, 2.005], [-6.015, 1.418, 2.005], [0.0, 0.0, 2.005], [-2.005, 1.418, 2.005], [-2.005, 2.835, 4.01], [-4.01, 4.253, 4.01], [-6.015, 2.835, 4.01], [0.0, 4.253, 4.01], [0.0, 0.0, 6.015], [-2.005, 1.418, 6.015], [-4.01, 0.0, 6.015], [-6.015, 1.418, 6.015], [-3.992, 4.184, 7.976], [-0.026, 4.304, 8.056], [-1.964, 2.824, 8.006], [-6.072, 2.824, 8.04], [-3.936, 5.701, 9.836], [-0.18, 5.539, 10.217], [-5.976, 1.367, 10.081], [-1.993, 1.627, 10.151], [-1.296, 3.559, 12.115], [-4.173, 1.995, 12.104], [-3.773, 4.724, 12.183], [-6.457, 5.394, 12.375], [-6.926, 2.717, 12.826], [-2.76, 5.458, 14.59], [-0.088, 4.386, 14.707], [-2.652, 2.546, 14.727], [-0.097, 1.479, 14.845], [-5.3, 3.486, 14.828], [-5.386, 0.652, 15.041], [-6.786, 5.306, 17.209], [-6.692, 2.496, 17.058], [-4.038, 1.633, 17.292], [-4.039, 4.521, 17.091], [-1.405, 3.529, 17.095], [-1.48, 0.644, 17.106], [-5.37, 3.52, 19.539], [-5.497, 0.632, 19.628], [-2.7, 5.265, 19.565], [-2.674, 2.473, 19.631], [-0.072, 1.686, 19.36], [0.018, 4.499, 19.684]]}, "structure_relaxed_in_r2scan": {"lattice_angstrom": [[0.0, 5.671, 0.0], [-8.019, 0.0, 0.0], [2.855, 0.736, 38.781]], "species": ["Zn", "Zn", "Zn", "Sc", "Zn", "Sc", "Zn", "As", "Ga", "Sc", "Sc", "Sc", "Ga", "Sc", "Ga", "Sc", "As", "Ga", "As", "As", "Ga", "Ga", "Ga", "As", "As", "Ga", "As", "Ga", "As", "Ga", "As", "Ga", "As", "Ga", "As", "Ga", "As", "Ga", "As", "Ga", "As", "Ga", "As", "Ga", "As", "Ga", "As", "Ga", "As", "Ga", "As", "Ga", "As", "As", "As", "Ga", "Ga", "Ga", "Ga", "As", "As", "Sc", "Sc", "As", "Sc", "As", "Sc", "Zn", "Zn", "Sc", "Sc", "Zn", "Sc", "Zn", "Sc", "Zn", "Sc", "Zn", "Sc", "Zn", "Sc", "Zn", "Sc", "Zn"], "cartesian_positions_angstrom": [[-1.712, 1.901, -17.118], [-4.215, 5.725, -17.173], [-4.234, 2.955, -17.014], [-6.889, 0.824, -16.915], [-6.83, 3.577, -16.869], [-1.68, 4.73, -16.659], [-3.154, 1.302, -15.116], [-7.78, 4.968, -14.774], [-5.573, 2.101, -14.72], [-0.465, 2.234, -14.614], [-4.942, 4.851, -14.558], [-1.574, 5.186, -12.808], [-6.89, 0.804, -12.779], [-4.081, 1.65, -12.314], [-1.318, 2.415, -12.139], [-6.646, 3.648, -12.177], [-3.989, 4.403, -11.999], [-7.977, 5.492, -10.262], [-6.084, 1.581, -10.141], [-1.985, 1.349, -10.022], [-4.115, 5.691, -9.881], [-1.94, 2.844, -8.028], [-6.036, 2.833, -8.012], [-7.993, 4.295, -8.052], [-4.006, 4.216, -7.978], [-4.01, 0.0, -6.015], [-6.015, 1.418, -6.015], [0.0, 0.0, -6.015], [-2.005, 1.418, -6.015], [-2.005, 2.835, -4.01], [-4.01, 4.253, -4.01], [-6.015, 2.835, -4.01], [0.0, 4.253, -4.01], [0.0, 0.0, -2.005], [-2.005, 1.418, -2.005], [-4.01, 0.0, -2.005], [-6.015, 1.418, -2.005], [-6.015, 2.835, 0.0], [0.0, 4.253, 0.0], [-2.005, 2.835, 0.0], [-4.01, 4.253, 0.0], [-4.01, 0.0, 2.005], [-6.015, 1.418, 2.005], [0.0, 0.0, 2.005], [-2.005, 1.418, 2.005], [-2.005, 2.835, 4.01], [-4.01, 4.253, 4.01], [-6.015, 2.835, 4.01], [0.0, 4.253, 4.01], [0.0, 0.0, 6.015], [-2.005, 1.418, 6.015], [-4.01, 0.0, 6.015], [-6.015, 1.418, 6.015], [-3.996, 4.182, 7.968], [-0.026, 4.297, 8.04], [-1.973, 2.82, 8.019], [-6.073, 2.819, 8.064], [-3.929, 5.704, 9.828], [-0.206, 5.505, 10.217], [-5.991, 1.314, 10.057], [-1.999, 1.617, 10.148], [-1.303, 3.504, 12.186], [-4.182, 1.979, 12.125], [-3.796, 4.697, 12.184], [-6.478, 5.386, 12.366], [-6.888, 2.711, 12.831], [-2.715, 5.458, 14.601], [-0.063, 4.405, 14.687], [-2.651, 2.518, 14.699], [-0.083, 1.494, 14.824], [-5.283, 3.541, 14.811], [-5.349, 0.702, 15.04], [-6.785, 5.321, 17.199], [-6.674, 2.491, 17.044], [-4.018, 1.676, 17.284], [-4.062, 4.581, 17.091], [-1.395, 3.548, 17.083], [-1.454, 0.657, 17.044], [-5.371, 3.548, 19.509], [-5.487, 0.67, 19.56], [-2.698, 5.278, 19.543], [-2.7, 2.489, 19.678], [-0.098, 1.745, 19.346], [0.021, 4.546, 19.691]]}}], "notes_on_the_results": {"notes": ["in cell 1 the two interfaces together are rich in the semiconductor's anions, as the search could choose among a face's endings and add atoms; a real contact with fewer to draw on could have another barrier", "at electron barriers under 0.23 eV the Fermi level is inside r²SCAN's own conduction band, whose electrons may hold the barrier up", "in all of its cells the two crystals have mixed, so the interface isn't abrupt: the barrier there is that of the mixed layer found, and not of the contact's own crystal and face, and the interface energy includes the heat of that reaction, as far as this thin cell and short search let it go", "the search could add or remove atoms at the chemical potentials given, as if from a reservoir, and the interface energy includes what that gained; had the two crystals been their only source, with pure elements left over, the same cells would give −0.08 J/m², or less if those elements reacted in turn", "the calculated gap is 0.2 to 0.4 eV narrower than the measured one"]}, "run_times": ["structure search with the learned potential PET-MAD, 3 runs (84 to 137 atoms): 517 to 605 s each on 16 vCPUs (AMD EPYC).", "r²SCAN relaxation in our DFT code, 2 runs (84 to 137 atoms): 48 to 139 s each on 16 vCPUs (AMD EPYC).", "r²SCAN single point in our DFT code (137 atoms): 873 s on 60 vCPUs (Intel Xeon).", "r²SCAN single point in our DFT code (84 atoms): 99 s on 16 vCPUs (AMD EPYC)."]}